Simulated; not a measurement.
{"material": "Mg5Hg3", "space_group": "P6_3/mcm (193)", "method": "Plane-wave PAW DFT in our DFT code, on a perfect, fully ordered crystal, which may really be disordered, or stable only at another pressure or temperature. The main method, r²SCAN, relaxed it at 0 K within its space group, and searched its primitive cell for a lower electronic or magnetic state. Its Fermi surface is in r²SCAN, PBEsol, LAK (the meta-GGA of Lebeda, Aschebrock and Kümmel), HSE06 and r²SCAN with spin–orbit coupling, all from that structure and any moments, with no further search. Spin–orbit coupling is left out unless it's named. The interpolated bands were cut into sheets at a row of energies, for a thermal mean at 295 K, and Chambers's formula was summed over the electrons' semiclassical orbits on them, without magnetic breakdown. Except in any section on phonons, the scattering isn't calculated. Every state is assumed to have either the same mean free path λ or the same relaxation time, whose size then cancels from the weak-field Hall coefficient. In r²SCAN, PBEsol, LAK, HSE06 and r²SCAN with spin–orbit coupling the sheets are the program's coarser ones, since the run with the usual ones failed. The Hall tensors for assumed scattering in r²SCAN, PBEsol, LAK, HSE06 and r²SCAN with spin–orbit coupling, at 295 K, and any bands' parts of them, come instead from further runs, in which our own code summed the weak-field limit of Chambers's formula over the sheets' triangles, with no orbits. Those sheets were cut at the usual accuracy, though in r²SCAN, PBEsol, LAK and r²SCAN with spin–orbit coupling without the program's optional refinement.", "definitions": "The Hall tensor R is that of E = (R B) × J, and is negative for electrons. Its mean is a third of its trace. The Hall density is 1/|eR|, from that mean, and counts the carriers only for a single round pocket. ρλ is the resistivity times an equal path, and its mean is that of the mean conductivity. The Hall mobility is the size of the mean R over the mean resistivity, so in an anisotropic metal it mixes directions. It's left out where the anisotropy is extreme, or puts it above the mobility for every choice of axes. The ballistic conductance is per area of the named plane. x lies along a, y in the plane of a and b, and z at right angles to both.", "tests": "Our tests, as shares of a Hall tensor's largest component (or of 0.5e-10 m³/C, if that is more), for assumed scattering: in the main method, finer meshes and sheets moved about 4,000 metals' tensors at 0 K by a median 0.3%, about one in 100 by over 10%, and the worst by 56%. Our own sum over the triangles stands in for the orbits where the usual sheets failed, where ρλ differs over tenfold between directions, or where the tensors at 0 and 295 K lie very far apart. In PBEsol, VASP with BoltzTraP2 repeated 131 cells of up to 8 atoms within a median 2.5% for equal paths and 5% for equal times, though a tenth were over about 20% off, and the worst 73%. The finer settings moved the mean transverse magnetoresistance at 100 T nm by a median 0.3% of itself and up to 20%, where it's over 0.001%. HSE06's k-mesh is twice as coarse as the others', and neither it nor the phonons' meshes were tested.", "lab_check": "Our Hall coefficients missed their lab check, which was fixed beforehand for equal paths. In 15 nonmagnetic compounds at room temperature, two of them silicides and none an aluminide, the main method's differed from the measured ones by a median 59%, with one sign wrong, and 5 of 14 elements' signs were wrong too. For equal times the compounds' differed by 57%, with no sign wrong. With the phonons' own scattering they differed by 39%, with no sign wrong, in the 14 that gave a value. Most of the measurements are of films or were read off figures, and three doubtful ones were left out. Other studies of three of our worst misses, which we looked for only afterwards, differ from those used by up to tenfold and lie nearer to ours, so these figures may overstate our errors up to twofold.", "series": ["The Hg–Mg system: Hall coefficients"], "doubts": ["Some of these results are doubtful; see the notes after them."], "with_the_phonons'_scattering": "Its phonons weren't calculated, so its stability is unchecked too.", "Hall_coefficient_at_295_K_for_assumed_scattering_1e-10_m3_C": {"r²SCAN": {"equal_mean_free_paths": {"field along a": 4.71, "field along c": 3.98, "mean": 4.46}, "equal_relaxation_times": {"field along a": 4.43, "field along c": 4.72, "mean": 4.53}}, "PBEsol": {"equal_mean_free_paths": {"field along a": 4.48, "field along c": 2.13, "mean": 3.7}, "equal_relaxation_times": {"field along a": 4.45, "field along c": 4.6, "mean": 4.5}}, "LAK": {"equal_mean_free_paths": {"field along a": 4.68, "field along c": 3.8, "mean": 4.38}, "equal_relaxation_times": {"field along a": 4.52, "field along c": 4.57, "mean": 4.54}}, "HSE06": {"equal_mean_free_paths": {"field along a": 4.57, "field along c": 3.5, "mean": 4.21}, "equal_relaxation_times": {"field along a": 4.41, "field along c": 4.81, "mean": 4.54}}, "r²SCAN with spin–orbit coupling": {"equal_mean_free_paths": {"field along a": 6.42, "field along c": 6.68, "mean": 6.51}, "equal_relaxation_times": {"field along a": 5.66, "field along c": 6.93, "mean": 6.08}}}, "its_mean_for_equal_paths": {"sign": "All 5 methods with a value have it positive, though they share that assumption.", "range_across_methods_1e-10_m3_C": 2.81, "as_percent_of_their_mean_size": 60.0}, "from_that_mean": {"r²SCAN": {"sign": "as of holes", "Hall_density_1e22_per_cm3": 1.4, "Hall_density_per_atom": 0.301, "Hall_mobility_for_each_nm_of_path_cm2_V_s": 2.63}, "PBEsol": {"sign": "as of holes", "Hall_density_1e22_per_cm3": 1.69, "Hall_density_per_atom": 0.363, "Hall_mobility_for_each_nm_of_path_cm2_V_s": 2.33}, "LAK": {"sign": "as of holes", "Hall_density_1e22_per_cm3": 1.42, "Hall_density_per_atom": 0.307, "Hall_mobility_for_each_nm_of_path_cm2_V_s": 2.58}, "HSE06": {"sign": "as of holes", "Hall_density_1e22_per_cm3": 1.48, "Hall_density_per_atom": 0.319, "Hall_mobility_for_each_nm_of_path_cm2_V_s": 2.49}, "r²SCAN with spin–orbit coupling": {"sign": "as of holes", "Hall_density_1e22_per_cm3": 0.959, "Hall_density_per_atom": 0.206, "Hall_mobility_for_each_nm_of_path_cm2_V_s": 3.4}}, "by_band_in_r²SCAN_for_equal_paths": {"about": "The bands near the Fermi level, upwards in energy, but for those with next to no part. Two that a screw axis sticks together on a face of the zone count as one.", "bands": [{"percent_of_the_conductivity": 0.4, "part_of_the_mean_Hall_coefficient_1e-10_m3_C": 0.446}, {"percent_of_the_conductivity": 53.9, "part_of_the_mean_Hall_coefficient_1e-10_m3_C": 7.86}, {"percent_of_the_conductivity": 45.6, "part_of_the_mean_Hall_coefficient_1e-10_m3_C": -3.84}]}, "magnetoresistance": {"about": "The rise of the resistivity in a field, in % and to no finer than 0.001, for equal paths. It depends only on the field times the path. A mean is over fields and currents along x, y and z. These values have no lab check.", "transverse_mean": {"r²SCAN": {"100 T nm": 6.1, "1000 T nm": 98.0}, "PBEsol": {"100 T nm": 7.0, "1000 T nm": 110.0}, "LAK": {"100 T nm": 6.2, "1000 T nm": 99.0}, "HSE06": {"100 T nm": 6.5, "1000 T nm": 100.0}, "r²SCAN with spin–orbit coupling": {"100 T nm": 5.2, "1000 T nm": 95.0}}, "longitudinal_mean": {"r²SCAN": {"100 T nm": 3.2, "1000 T nm": 33.0}, "PBEsol": {"100 T nm": 3.6, "1000 T nm": 37.0}, "LAK": {"100 T nm": 3.3, "1000 T nm": 33.0}, "HSE06": {"100 T nm": 3.3, "1000 T nm": 34.0}, "r²SCAN with spin–orbit coupling": {"100 T nm": 2.4, "1000 T nm": 27.0}}, "in_r²SCAN_at_100_T_nm": {"field along x": {"current along x": 3.4, "current along y": 6.6, "current along z": 6.0}, "field along y": {"current along x": 6.6, "current along y": 3.5, "current along z": 6.1}, "field along z": {"current along x": 5.6, "current along y": 5.6, "current along z": 2.6}}}, "Fermi_surface": {"r²SCAN": {"rho_lambda_1e-16_ohm_m2": {"along a": 18.2, "along c": 15.0, "mean": 17.0}, "mean_speed_1e5_m_s": 9.89, "ballistic_conductance_1e15_S_m2": {"(0001)": 0.467, "(10-10)": 0.413, "(11-20)": 0.413, "(10-11)": 0.459}}, "PBEsol": {"rho_lambda_1e-16_ohm_m2": {"along a": 16.8, "along c": 14.3, "mean": 15.9}, "mean_speed_1e5_m_s": 9.4, "ballistic_conductance_1e15_S_m2": {"(0001)": 0.495, "(10-10)": 0.447, "(11-20)": 0.448, "(10-11)": 0.487}}, "LAK": {"rho_lambda_1e-16_ohm_m2": {"along a": 18.1, "along c": 15.1, "mean": 17.0}, "mean_speed_1e5_m_s": 10.1, "ballistic_conductance_1e15_S_m2": {"(0001)": 0.464, "(10-10)": 0.416, "(11-20)": 0.417, "(10-11)": 0.458}}, "HSE06": {"rho_lambda_1e-16_ohm_m2": {"along a": 18.1, "along c": 15.0, "mean": 16.9}, "mean_speed_1e5_m_s": 10.7, "ballistic_conductance_1e15_S_m2": {"(0001)": 0.469, "(10-10)": 0.416, "(11-20)": 0.416, "(10-11)": 0.461}}, "r²SCAN with spin–orbit coupling": {"rho_lambda_1e-16_ohm_m2": {"along a": 20.8, "along c": 16.6, "mean": 19.2}, "mean_speed_1e5_m_s": 8.93, "ballistic_conductance_1e15_S_m2": {"(0001)": 0.417, "(10-10)": 0.364, "(11-20)": 0.362, "(10-11)": 0.41}}}, "at_0_K": {"Hall_coefficient_1e-10_m3_C": {"r²SCAN": {"equal_mean_free_paths": {"field along a": 5.38, "field along c": 4.28, "mean": 5.01}, "equal_relaxation_times": {"field along a": 4.48, "field along c": 4.58, "mean": 4.51}}}, "largest_change_of_a_component_with_finer_meshes_and_sheets_in_r²SCAN": {"equal_mean_free_paths": {"1e-10_m3_C": 0.031, "percent_of_the_largest_component": 0.6}, "equal_relaxation_times": {"1e-10_m3_C": 0.023, "percent_of_the_largest_component": 0.5}}}, "copper_calculated_likewise": {"Hall_coefficient_at_295_K_1e-10_m3_C": {"with_the_phonons'_scattering": {"r²SCAN": -0.399, "PBEsol": -0.389, "RPBE": -0.477}, "equal_mean_free_paths": {"r²SCAN": -0.357, "PBEsol": -0.358, "LAK": -0.35, "HSE06": -0.375}, "equal_relaxation_times": {"r²SCAN": -0.452, "PBEsol": -0.453, "LAK": -0.444, "HSE06": -0.472}}, "transverse_magnetoresistance_at_100_T_nm_percent": {"r²SCAN": 0.027, "PBEsol": 0.027, "LAK": 0.027, "HSE06": 0.028}}, "structure_in_r²SCAN": {"conventional_cell": {"lengths_A": [8.2226, 8.2226, 5.8852], "angles_deg": [90.0, 90.0, 120.0]}, "primitive_vectors_A": [[8.2226, 0.0, 0.0], [-4.1113, 7.121, 0.0], [0.0, 0.0, 5.8852]], "fractional_sites": [["Mg", 0.3333, 0.6667, 0.0], ["Mg", 0.6667, 0.3333, 0.5], ["Mg", 0.6667, 0.3333, 0.0], ["Mg", 0.3333, 0.6667, 0.5], ["Mg", 0.2573, 0.0, 0.25], ["Mg", 0.0, 0.2573, 0.25], ["Mg", 0.7427, 0.7427, 0.25], ["Mg", 0.7427, 0.0, 0.75], ["Mg", 0.0, 0.7427, 0.75], ["Mg", 0.2573, 0.2573, 0.75], ["Hg", 0.6141, 0.0, 0.25], ["Hg", 0.0, 0.6141, 0.25], ["Hg", 0.3859, 0.3859, 0.25], ["Hg", 0.3859, 0.0, 0.75], ["Hg", 0.0, 0.3859, 0.75], ["Hg", 0.6141, 0.6141, 0.75]]}, "notes_on_the_results": {"doubts": ["In HSE06 the program warned of a possible lower state, with a gap or unpaired spins, though true metals can get that warning too. None was searched for."]}, "run_times": ["r²SCAN relaxation of the crystal, with a search for lower electronic states, in our DFT code (16 atoms): 194 s on 32 vCPUs (AMD EPYC 9755).", "r²SCAN Fermi sheets at 295 K, with their orbits in a magnetic field, in our DFT code, in which at least one calculation stopped for want of memory: 121 s on 16 vCPUs (Intel Xeon).", "r²SCAN Fermi sheets at 295 K, with their orbits in a magnetic field, in our DFT code (16 atoms): 120 s on 16 vCPUs (AMD EPYC).", "r²SCAN Fermi sheets at 0 K, with their orbits in a magnetic field, in our DFT code, 2 runs (16 atoms): 136 to 154 s each on 16 vCPUs (Intel Xeon).", "PBEsol Fermi sheets at 295 K, with their orbits in a magnetic field, in our DFT code, in which at least one calculation stopped for want of memory: 171 s on 16 vCPUs (Intel Xeon).", "PBEsol Fermi sheets at 295 K, with their orbits in a magnetic field, in our DFT code (16 atoms): 139 s on 16 vCPUs (AMD EPYC).", "LAK Fermi sheets at 295 K, with their orbits in a magnetic field, in our DFT code, in which at least one calculation stopped for want of memory: 72 s on 16 vCPUs (AMD EPYC).", "LAK Fermi sheets at 295 K, with their orbits in a magnetic field, in our DFT code (16 atoms): 197 s on 16 vCPUs (Intel Xeon).", "HSE06 Fermi sheets at 295 K, with their orbits in a magnetic field, in our DFT code, in which at least one calculation stopped for want of memory: 233 s on 16 vCPUs (Intel Xeon).", "HSE06 Fermi sheets at 295 K, with their orbits in a magnetic field, in our DFT code (16 atoms): 233 s on 16 vCPUs (AMD EPYC).", "r²SCAN with spin–orbit coupling Fermi sheets at 295 K, with their orbits in a magnetic field, in our DFT code, in which at least one calculation stopped for want of memory: 208 s on 16 vCPUs (AMD EPYC).", "r²SCAN with spin–orbit coupling Fermi sheets at 295 K, with their orbits in a magnetic field, in our DFT code (16 atoms): 208 s on 16 vCPUs (Intel Xeon).", "r²SCAN Fermi sheets at 295 K, for the sum over their triangles, in our DFT code (16 atoms): 46 s on 16 vCPUs (AMD EPYC).", "PBEsol Fermi sheets at 295 K, for the sum over their triangles, in our DFT code (16 atoms): 170 s on 16 vCPUs (Intel Xeon).", "LAK Fermi sheets at 295 K, for the sum over their triangles, in our DFT code (16 atoms): 87 s on 16 vCPUs (Intel Xeon).", "HSE06 Fermi sheets at 295 K, for the sum over their triangles, in our DFT code, 2 runs (16 atoms): 220 to 1,840 s each on 16 vCPUs (AMD EPYC, Intel Xeon).", "r²SCAN with spin–orbit coupling Fermi sheets at 295 K, for the sum over their triangles, in our DFT code, in which at least one calculation stopped for want of memory: 171 s on 16 vCPUs (Intel Xeon).", "r²SCAN with spin–orbit coupling Fermi sheets at 295 K, for the sum over their triangles, in our DFT code (16 atoms): 196 s on 32 vCPUs (Intel Xeon)."]}